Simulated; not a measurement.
{"formula": "YAsO4", "space_group": "I4_1/amd", "property": "relaxed structure and ground state", "method": {"name": "revPBE+D3", "program": "dft", "in_general": "The crystal is relaxed with density functional theory in a plane-wave PAW code, using revPBE+D3, with spin. That is revPBE, a GGA functional, with the D3(BJ) correction for dispersion forces. DFT starts from a learned potential's guess (PET-MAD or PET-OMat) where that lies near the starting structure, and from the starting structure too where the guess goes far. A few collinear magnetic orders are tried wherever a moment survives, and the relaxation keeps the starting symmetry unless such an order lowers it. All this is at 0 K, for perfectly ordered crystals, without zero-point energy, spin–orbit coupling or a Hubbard U."}, "values": {"volume_Å3_per_atom": 13.24, "density_g_per_cm3": 4.76, "formation_energy_eV_per_atom": -2.351, "band_gap_eV": 4.03, "least_direct_gap_eV": 4.03, "magnetic_order": "none"}, "structure": {"origin_choice": 2, "cell": {"a": 7.08, "c": 6.339}, "sites": [["Y", "4a", 0, 0.75, 0.125], ["As", "4b", 0, 0.25, 0.375], ["O", "16h", 0, 0.0676, 0.1993]], "relaxed_in": "revPBE+D3", "starting_structure": "a calculated one from the Materials Project", "before_relaxation": {"space_group": "I4_1/amd", "origin_choice": 2, "cell": {"a": 7.068, "c": 6.311}, "sites": [["Y", "4a", 0, 0.75, 0.125], ["As", "4b", 0, 0.25, 0.375], ["O", "16h", 0, 0.0682, 0.2]]}}, "notes_on_the_results": {"notes": ["Relaxed YAsO₄: space group I4_1/amd, 12 atoms in the primitive cell, 13.24 Å³ per atom, 4.76 g/cm³", "Neighbours: Y has 8 O (4 at 2.30 and 4 at 2.43 Å). As has 4 O at 1.71 Å [AsO₄ tetrahedron, angles 98 to 115°]. O has 1 As at 1.71 Å and 2 Y at 2.30 and 2.43 Å. The shortest Y–Y distance is 3.88 Å.", "Formation energy: −2.351 eV per atom, from hcp Y (space group P6_3/mmc), grey As (space group R-3m) and O₂ molecules.", "Magnetism: no moments survive from a start with parallel spins.", "Band gap (revPBE+D3): 4.03 eV, direct, at Γ."]}, "run_times": {"this_calculation": ["revPBE+D3 single point, 2 runs (12 atoms): 5 s (256 k-points) and 6 s (4×4×4 k-mesh, spin-polarised) on 4 vCPUs (AMD EPYC).", "revPBE+D3 relaxation (12 atoms, 4×4×4 k-mesh, 7 steps): 6 s on 4 vCPUs (AMD EPYC).", "revPBE+D3 single point with band energies, 3 runs (12 atoms, 4×4×4 k-mesh): from 3 s (bands at 9 k-points) to 5 s (bands at 60 k-points) on 4 vCPUs (AMD EPYC), summing to 11 s.", "s-dftd3, D3 dispersion energies at several volumes (12 atoms): 1 s on 4 vCPUs (AMD EPYC).", "Together these used 1.9 vCPU-minutes."]}}